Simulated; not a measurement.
{"material": "amorphous La₀.₉Si₀.₁O₁.₅₅ on Si₃Ge", "family": "amorphous insulators on silicon, germanium and other cubic channels", "design": {"channel": "Si3Ge", "host": "La", "guest": "Si", "share": 0.1, "nitrogen": 0}, "what": "one cell of amorphous La₀.₉Si₀.₁O₁.₅₅", "formula": "La34O59Si4", "method": "Quenched from the melt with the learned potential PET-MAD, which also gave the vibrations, and relaxed with its cell in r²SCAN (our DFT code). The gap with vibrations is from one snapshot, so its difference from the gap at rest is noisy. A gap is at Γ. It passes over one filled level for every 20 anions, and up to as many empty ones that are spread over fewer than ten atoms. The optical permittivity is from r²SCAN in VASP.", "check_against_measurements": {"summary": "This method failed its check, against internal photoemission from one group on 12 channels and photoemission from seven groups on silicon. Between channels, a change in the insulator's conduction edge over the channel's valence edge was 0.68 eV off (root mean square), where 0.5 was allowed and predicting no change gives 0.70. A change of insulator was 0.69 eV off for electrons, against 0.64, and 0.87 for holes, against 0.92. Without silica, both were about twice as far off as predicting no change. Against internal photoemission, the conduction edges of insulators other than silica lay 0.5 eV too low on silicon, on average, and 0.5 eV too high on germanium. Barriers for holes were 0.7 eV too high on average, and Al₂O₃'s and HfO₂'s on silicon 0.9 to 2.3 eV too high. Nine of the alloy channels weren't compared, SiGe among them. The channel's gap, which the barrier for electrons subtracts, is unchecked, as are the density, the permittivity and the bonds.", "properties": {}}, "caveats": ["By our own rule, a cell is partly crystallised if its cations' strongest Bragg peak is over half a perfect crystal's. Glassy ones have 0.15 to 0.4 of it, and some lie between.", "The hybrid's gaps of these glasses can miss those of real films by about 2 eV either way. Silica's is 9.9 eV against a measured 8.9 (Afanas'ev and Stesmans, 2000)."], "quench_ps": 13.8, "partly_crystallised": false, "density_g_cm3": 5.874, "optical_permittivity_zz": 4.004, "gap_ev": {"r2scan": 3.824, "hse06": 4.825, "dielectric_dependent_pbe0": 5.562, "dielectric_dependent_pbe0_with_vibrations": 5.571}, "cations": {"La": {"anions_around": 6.529, "median_bond_angstrom": 2.472}, "Si": {"anions_around": 4.0, "median_bond_angstrom": 1.638}}, "largest_force_left_ev_angstrom": 0.27, "structure_from_learned_potential": {"lattice_angstrom": [[11.773, 0.0, 0.0], [0.0, 11.773, 0.0], [0.0, 0.0, 11.773]], "sites_fractional": [["O", 0.2914, 0.0304, 0.618], ["La", 0.3418, 0.6154, 0.6298], ["O", 0.4284, 0.5145, 0.7949], ["O", 0.2761, 0.2638, 0.1601], ["La", 0.6596, 0.4251, 0.1974], ["La", 0.6795, 0.783, 0.4622], ["O", 0.1883, 0.9748, 0.3939], ["La", 0.3997, 0.6805, 0.9296], ["O", 0.7378, 0.3978, 0.3978], ["O", 0.9156, 0.1428, 0.847], ["La", 0.8496, 0.9709, 0.7903], ["O", 0.5755, 0.5821, 0.1307], ["O", 0.464, 0.3385, 0.9311], ["O", 0.7637, 0.685, 0.3096], ["O", 0.3968, 0.0559, 0.2405], ["La", 0.1262, 0.785, 0.3462], ["La", 0.3293, 0.9088, 0.1199], ["La", 0.1227, 0.5128, 0.8204], ["O", 0.3025, 0.7944, 0.2758], ["La", 0.8455, 0.1388, 0.0528], ["O", 0.8372, 0.0715, 0.6257], ["O", 0.0367, 0.6042, 0.3619], ["Si", 0.6273, 0.9802, 0.978], ["La", 0.8788, 0.9911, 0.3607], ["O", 0.5336, 0.2659, 0.1936], ["O", 0.512, 0.913, 0.6047], ["O", 0.8926, 0.8514, 0.1907], ["O", 0.1458, 0.548, 0.6205], ["O", 0.0018, 0.2764, 0.0453], ["La", 0.775, 0.6515, 0.7976], ["Si", 0.3681, 0.4207, 0.8769], ["O", 0.6993, 0.2798, 0.6507], ["La", 0.4081, 0.1847, 0.0479], ["O", 0.1102, 0.195, 0.6782], ["O", 0.4607, 0.7715, 0.0972], ["O", 0.6865, 0.9825, 0.4232], ["O", 0.9899, 0.372, 0.8128], ["O", 0.2872, 0.8477, 0.9367], ["O", 0.2785, 0.4936, 0.2844], ["La", 0.9364, 0.6438, 0.1608], ["La", 0.8803, 0.432, 0.9744], ["La", 0.1525, 0.439, 0.4506], ["La", 0.9023, 0.2962, 0.3259], ["O", 0.5351, 0.2172, 0.4615], ["O", 0.0542, 0.556, 0.022], ["O", 0.3778, 0.4268, 0.5467], ["La", 0.3942, 0.3251, 0.3292], ["O", 0.5245, 0.4727, 0.3467], ["La", 0.1019, 0.2013, 0.8824], ["La", 0.8586, 0.5514, 0.4333], ["O", 0.9861, 0.8624, 0.4759], ["O", 0.6942, 0.0775, 0.9028], ["O", 0.1018, 0.8304, 0.1202], ["O", 0.5179, 0.7843, 0.369], ["O", 0.8049, 0.6442, 0.0153], ["O", 0.7914, 0.1491, 0.2534], ["O", 0.9577, 0.9397, 0.9862], ["La", 0.0323, 0.7213, 0.6171], ["La", 0.3186, 0.2369, 0.6321], ["O", 0.6745, 0.8558, 0.9407], ["O", 0.665, 0.9961, 0.1116], ["O", 0.3001, 0.4939, 0.975], ["La", 0.4313, 0.6372, 0.264], ["O", 0.2697, 0.0984, 0.9294], ["O", 0.0881, 0.3338, 0.2909], ["Si", 0.9918, 0.9162, 0.1183], ["O", 0.4746, 0.793, 0.7856], ["La", 0.5894, 0.4018, 0.5257], ["La", 0.1648, 0.1419, 0.2916], ["O", 0.7402, 0.4651, 0.8252], ["Si", 0.5597, 0.8055, 0.6793], ["O", 0.995, 0.133, 0.4193], ["O", 0.2677, 0.349, 0.8117], ["O", 0.4868, 0.1561, 0.7305], ["La", 0.0968, 0.0239, 0.5726], ["O", 0.4908, 0.0033, 0.9718], ["La", 0.9129, 0.2649, 0.658], ["O", 0.7383, 0.3025, 0.0205], ["La", 0.5949, 0.0963, 0.2792], ["O", 0.5525, 0.6868, 0.6061], ["O", 0.2491, 0.2424, 0.4459], ["O", 0.8675, 0.4638, 0.1966], ["O", 0.2341, 0.6774, 0.7967], ["La", 0.1632, 0.4236, 0.1347], ["La", 0.1024, 0.8009, 0.9002], ["La", 0.6711, 0.7558, 0.1211], ["La", 0.6387, 0.2888, 0.8426], ["O", 0.2444, 0.7604, 0.5167], ["La", 0.377, 0.9855, 0.7955], ["O", 0.0124, 0.0358, 0.1837], ["O", 0.9633, 0.3881, 0.5015], ["O", 0.0413, 0.8954, 0.7328], ["O", 0.8364, 0.6567, 0.5946], ["La", 0.3689, 0.9088, 0.4477], ["O", 0.9731, 0.6653, 0.8015], ["La", 0.632, 0.0956, 0.5947], ["O", 0.6937, 0.8333, 0.6998]]}, "structure_after_r2scan": {"lattice_angstrom": [[12.828, 0.844, 0.338], [0.844, 12.126, -0.52], [0.338, -0.52, 10.585]], "sites_fractional": [["O", 0.331, 0.0163, 0.5958], ["La", 0.2784, 0.594, 0.5439], ["O", 0.4435, 0.4511, 0.8147], ["O", 0.2851, 0.2741, 0.1716], ["La", 0.6544, 0.3633, 0.2527], ["La", 0.6926, 0.8221, 0.4774], ["O", 0.2079, 0.9699, 0.3586], ["La", 0.3914, 0.6531, 0.8649], ["O", 0.7043, 0.3941, 0.466], ["O", 0.9193, 0.1763, 0.861], ["La", 0.9011, 0.0041, 0.7539], ["O", 0.6035, 0.5307, 0.1348], ["O", 0.4544, 0.3646, 0.0237], ["O", 0.7775, 0.7145, 0.3069], ["O", 0.4056, 0.0349, 0.2346], ["La", 0.152, 0.7978, 0.3081], ["La", 0.3579, 0.8987, 0.0808], ["La", 0.1096, 0.5346, 0.8341], ["O", 0.3224, 0.775, 0.2347], ["La", 0.8205, 0.1276, 0.05], ["O", 0.8228, 0.1305, 0.6239], ["O", 0.0313, 0.6565, 0.3344], ["Si", 0.6499, 0.9444, 0.9437], ["La", 0.8826, 0.0464, 0.4157], ["O", 0.5346, 0.2254, 0.214], ["O", 0.5113, 0.8268, 0.5935], ["O", 0.9713, 0.8962, 0.2352], ["O", 0.109, 0.5433, 0.6036], ["O", 0.0279, 0.3133, 0.0858], ["La", 0.8117, 0.6725, 0.8188], ["Si", 0.367, 0.4189, 0.9328], ["O", 0.6569, 0.3111, 0.7268], ["La", 0.4212, 0.1733, 0.0281], ["O", 0.1575, 0.2116, 0.6958], ["O", 0.4767, 0.7181, 0.0408], ["O", 0.6985, 0.0106, 0.457], ["O", 0.996, 0.3976, 0.8071], ["O", 0.3179, 0.8391, 0.8699], ["O", 0.277, 0.5176, 0.3132], ["La", 0.9283, 0.7042, 0.1744], ["La", 0.889, 0.4364, 0.0138], ["La", 0.1056, 0.3529, 0.5465], ["La", 0.942, 0.2887, 0.2953], ["O", 0.5092, 0.2294, 0.5245], ["O", 0.0387, 0.5542, 0.0485], ["O", 0.3215, 0.4042, 0.5676], ["La", 0.3807, 0.3166, 0.3527], ["O", 0.4968, 0.4499, 0.3676], ["La", 0.1001, 0.1914, 0.8989], ["La", 0.7998, 0.5418, 0.4431], ["O", 0.9636, 0.9226, 0.5507], ["O", 0.7054, 0.9971, 0.8222], ["O", 0.1403, 0.8916, 0.084], ["O", 0.5738, 0.8613, 0.3088], ["O", 0.8142, 0.6356, 0.0337], ["O", 0.7859, 0.1739, 0.2644], ["O", 0.9556, 0.9437, 0.9881], ["La", 0.007, 0.712, 0.5602], ["La", 0.3415, 0.232, 0.6591], ["O", 0.6847, 0.8097, 0.9331], ["O", 0.6914, 0.0021, 0.0753], ["O", 0.3082, 0.5351, 0.0125], ["La", 0.4188, 0.5885, 0.2168], ["O", 0.2885, 0.0713, 0.9728], ["O", 0.103, 0.3433, 0.3296], ["Si", 0.0198, 0.9573, 0.1161], ["O", 0.4568, 0.6237, 0.6481], ["La", 0.5462, 0.4206, 0.5799], ["La", 0.1936, 0.1412, 0.262], ["O", 0.7647, 0.4906, 0.8228], ["Si", 0.5049, 0.6953, 0.5424], ["O", 0.0193, 0.1587, 0.4499], ["O", 0.28, 0.3431, 0.8842], ["O", 0.4675, 0.1378, 0.783], ["La", 0.1439, 0.0439, 0.5665], ["O", 0.5211, 0.9691, 0.9572], ["La", 0.8486, 0.3194, 0.6918], ["O", 0.7412, 0.3097, 0.0309], ["La", 0.5959, 0.0576, 0.2798], ["O", 0.4225, 0.6984, 0.4317], ["O", 0.2557, 0.2036, 0.4478], ["O", 0.8364, 0.4463, 0.241], ["O", 0.2292, 0.6545, 0.7814], ["La", 0.1592, 0.4455, 0.176], ["La", 0.1337, 0.8346, 0.8547], ["La", 0.6459, 0.7148, 0.1333], ["La", 0.6201, 0.4187, 0.9257], ["O", 0.1742, 0.7713, 0.5194], ["La", 0.4111, 0.9611, 0.7691], ["O", 0.0098, 0.0902, 0.1635], ["O", 0.9211, 0.4003, 0.5163], ["O", 0.0914, 0.9998, 0.7736], ["O", 0.8209, 0.7063, 0.598], ["La", 0.391, 0.9017, 0.4021], ["O", 0.9905, 0.7131, 0.8], ["La", 0.6327, 0.1344, 0.6547], ["O", 0.623, 0.6381, 0.4984]]}, "run_times": ["r²SCAN and HSE06 on the channel's crystal in our DFT code (8 atoms): 120 s on 16 vCPUs (Intel Xeon).", "melt, quench and vibrations of the glass with PET-MAD, 6 runs (97 atoms): 786 to 857 s each on 4 vCPUs (Intel Xeon).", "r²SCAN relaxation of the glass in our DFT code, 6 runs (97 atoms): 129 to 767 s each on 16 vCPUs (AMD EPYC, Intel Xeon).", "levels of the glass in our DFT code, once with HSE06 and twice with dielectric-dependent PBE0, 6 runs (97 atoms): 252 to 488 s each on 16 vCPUs (AMD EPYC, Intel Xeon).", "melt and quench of the insulator on the channel with PET-MAD, 10 runs (206 atoms): 601 to 1,225 s each on 16 vCPUs (AMD EPYC, Intel Xeon).", "r²SCAN relaxation of the stack in our DFT code, 10 runs (206 atoms): 216 to 392 s each on 16 vCPUs (AMD EPYC, Intel Xeon)."]}